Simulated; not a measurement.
{"material": "amorphous SiO₂/largely crystalline HfO₂ with an oxide layer of 75% Ho and 25% Ba", "family": "dipole layers between amorphous silica and largely crystalline hafnia", "design": {"dopant": "Ba", "codopant": "Ho", "share": 75}, "added_cations_1e14_per_cm2": {"Ba": 1.81, "Ho": 5.44}, "method": "Learned potentials made this structure. NEP89 quenched the two films, and PET-MAD relaxed them, and then, with every mass set to 25 u, melted the middle of the stack at 5000 K, held it at 3200 K for 4.5 ps, cooled it to 1400 K in 9 ps and then to 100 K, and relaxed it. r²SCAN in our DFT code at 500 eV (PAW, Γ point, dipole correction) then relaxed it for up to 12 steps, towards 0.12 eV/Å. Atoms tagged 0 stayed where the potentials put them, and those tagged 2 moved as one body. The undoped stacks' and crystalline oxides' values were calculated beforehand in our DFT code, with the same PAW files. A threshold shift is the vacuum step of a blank, which is the same stack with a layer of HfO₂, less this stack's. The learned potential is poor for open 4f shells, so it melted Y in place of Ho, and only the DFT relaxation tells the two apart. There Ho is trivalent, with its 4f electrons held in the core, so their levels are left out of the gap.", "check_against_measurements": "This method missed its check: for six elements, differences between mean shifts were 0.32 V off, where 0.25 was allowed and predicting no change gives 0.44. That supports a large change's direction, and not its size. The other quantities are unchecked. No measured shift was compared for Ba. No measured shift was compared for Ho.", "limits": "There is no silicon channel, gate metal or fixed charge, and the layer was put at the interface by hand. The potentials have no explicit long-range electrostatics. PET-MAD's energies favour large dipoles more than r²SCAN's do, so it probably exaggerates differences between layers. The slab's free faces can set its gap. The melt's height is fixed by an assumed volume for each oxide, which the added thickness mostly repeats.", "note": "This is one small glass. Its step scatters from glass to glass by 0.6 to 1.2 V, depending on the layer, so only the mean of many is a prediction. A state's shares are as our DFT code divides it among the atoms, and another division would give other shares.", "caution": "Some of these results are doubtful; see the notes after them.", "zero_of_the_shifts": "The blank only adds HfO₂ to HfO₂, which should shift nothing, yet its vacuum step lies 0.26 ± 0.05 V from that of the stack with no layer, for an unknown cause. So the zero of these shifts is unsure by about that much, and those from the blank were mostly more negative than the measured ones.", "threshold_shift_of_all_cells_V": {"mean": -0.553, "standard_error": 0.078, "cells": 128, "mean_from_the_stack_with_no_layer": -0.289}, "r2SCAN": {"vacuum_step_hafnia_less_silica_eV": -0.815, "slab_gap_eV": 4.533, "highest_filled_state_shares": {"Si": 0.02, "O": 0.95, "Hf": 0.02, "Ba": 0.0, "Ho": 0.01}, "lowest_empty_state_shares": {"Si": 0.0, "O": 0.4, "Hf": 0.6, "Ba": 0.0, "Ho": 0.01}, "threshold_shift_V": -1.098, "largest_force_left_eV_per_angstrom": 0.08, "dopants": {"Ba": {"effective_coordination_number": 6.79, "oxygen_bond_angstrom": 2.751, "share_of_its_oxygens_on_Si": 0.86, "share_of_its_oxygens_on_Hf": 0.29}, "Ho": {"effective_coordination_number": 5.21, "oxygen_bond_angstrom": 2.223, "share_of_its_oxygens_on_Si": 0.5, "share_of_its_oxygens_on_Hf": 0.57}}, "Si_O_Si_bridges": 40, "oxygens_on_one_Si": 16, "O_O_bonds": 0}, "structure_from_the_learned_potentials": {"cell_angstrom": [10.5, 10.5, 29.0], "elements": "Si Si O O O O Si Si O Si Si Si O O Si O O O O O Si Si Si O Si Si O O Si Si O Si O O O O O Si Si O O O O O O O O O O O Si O Si O O O Si O O O Si O O O O O O O O Si Si O O O O O O O O Hf Hf O Hf Hf O O Hf O O Hf Hf O O O Hf O O O O O O O Hf O O Hf Hf Hf Hf O O Hf Hf O O O Hf Hf O O O O O O Hf O O Hf Hf O O O O Hf O O Hf O O O Hf O Hf O O Ba O O Ho O O O O Ho O Ba Ho O Ho Ho O Ho O", "tags": "0101000101110111110101010110000011101111000110111011010110100001100110101222221122222221122112121212111111122221122122211121221212122111112211111111111111111111111", "positions_angstrom": [[0.085, 1.847, 6.15], [1.04, 8.126, 9.186], [5.733, 1.923, 8.812], [2.668, 4.887, 11.53], [9.48, 2.924, 5.519], [9.494, 8.159, 6.09], [8.336, 3.964, 6.146], [4.372, 8.906, 13.464], [6.788, 7.422, 5.86], [3.169, 3.348, 11.208], [6.862, 2.082, 9.959], [1.475, 9.978, 14.459], [6.843, 3.628, 5.571], [2.391, 4.199, 13.969], [5.127, 7.412, 11.02], [0.262, 4.189, 12.295], [5.426, 5.806, 10.964], [8.628, 7.462, 13.463], [8.656, 5.58, 6.041], [6.496, 7.957, 11.676], [0.212, 9.227, 6.441], [0.26, 2.946, 11.205], [4.4, 2.756, 8.417], [3.007, 9.392, 14.192], [8.275, 7.118, 6.522], [8.836, 7.077, 9.601], [1.192, 9.017, 10.489], [4.267, 8.167, 5.078], [3.259, 9.254, 5.829], [3.869, 7.798, 8.197], [1.657, 8.867, 5.718], [5.261, 3.991, 5.832], [9.908, 1.735, 11.826], [8.059, 5.91, 10.384], [4.104, 2.789, 12.376], [4.216, 2.88, 5.207], [4.054, 7.879, 12.176], [6.664, 0.406, 12.72], [2.151, 4.748, 16.331], [3.762, 3.386, 9.718], [1.594, 2.156, 5.601], [10.28, 0.24, 5.954], [2.362, 7.375, 8.625], [4.76, 7.973, 9.56], [1.794, 2.443, 11.053], [8.092, 7.309, 8.142], [8.309, 1.64, 9.32], [5.188, 10.224, 12.918], [6.862, 3.651, 10.283], [3.715, 9.208, 7.399], [6.9, 5.014, 11.132], [8.843, 8.295, 10.784], [5.203, 6.975, 5.758], [7.121, 4.734, 12.672], [8.313, 3.641, 7.726], [7.951, 9.858, 12.538], [7.973, 8.225, 12.239], [0.012, 2.103, 7.751], [10.414, 6.921, 9.313], [4.516, 6.73, 7.197], [3.172, 1.799, 5.878], [5.078, 5.465, 5.132], [3.427, 1.845, 7.489], [1.568, 1.057, 14.326], [10.079, 3.504, 9.835], [3.462, 0.288, 5.321], [4.916, 3.97, 7.444], [5.344, 2.456, 16.034], [6.642, 1.246, 11.334], [9.313, 2.744, 8.62], [1.624, 5.018, 12.804], [0.502, 9.185, 8.059], [8.186, 9.703, 16.143], [4.152, 4.294, 22.109], [1.675, 2.538, 23.866], [4.484, 6.043, 23.92], [9.734, 2.536, 23.921], [1.675, 6.041, 23.867], [0.45, 9.276, 13.424], [6.546, 4.062, 16.647], [3.041, 9.54, 22.393], [6.924, 9.542, 23.865], [5.629, 7.789, 23.495], [0.378, 4.286, 23.496], [4.152, 0.791, 22.11], [1.624, 7.791, 21.908], [0.377, 7.787, 23.495], [8.037, 6.137, 20.256], [5.135, 7.71, 17.772], [0.38, 0.787, 23.496], [8.292, 9.539, 22.393], [5.06, 4.44, 17.991], [0.169, 2.413, 19.958], [9.404, 0.788, 22.108], [9.17, 2.49, 18.499], [6.874, 7.787, 21.908], [5.432, 2.155, 19.429], [1.675, 9.539, 23.866], [10.2, 4.244, 18.337], [6.926, 6.042, 23.868], [7.696, 0.933, 18.103], [7.723, 7.554, 18.141], [1.352, 0.729, 19.614], [3.434, 5.769, 16.239], [0.747, 5.339, 15.825], [9.159, 6.066, 18.499], [1.207, 4.262, 19.789], [3.04, 6.043, 22.394], [5.627, 0.79, 23.496], [4.483, 9.54, 23.92], [6.922, 2.539, 23.865], [4.03, 9.461, 18.259], [9.889, 9.502, 17.292], [9.735, 6.037, 23.918], [1.624, 4.29, 21.91], [6.746, 5.691, 15.648], [8.291, 2.537, 22.394], [8.291, 6.038, 22.393], [4.481, 2.543, 23.922], [7.915, 9.496, 20.311], [2.644, 2.631, 20.065], [2.7, 9.568, 20.257], [9.402, 4.286, 22.11], [7.757, 4.423, 18.21], [3.041, 2.542, 22.393], [6.874, 0.789, 21.909], [8.016, 2.456, 20.22], [5.626, 4.291, 23.497], [6.878, 0.891, 16.186], [6.871, 4.291, 21.91], [2.676, 7.871, 18.232], [1.624, 0.792, 21.908], [9.402, 7.789, 22.106], [6.65, 7.802, 19.789], [5.418, 9.584, 19.67], [2.733, 6.025, 20.214], [6.742, 0.697, 19.847], [10.417, 0.95, 17.916], [4.153, 7.792, 22.107], [9.734, 9.537, 23.92], [1.491, 7.826, 19.85], [0.206, 6.245, 19.777], [3.895, 6.148, 18.366], [0.844, 9.364, 15.868], [7.019, 1.193, 14.081], [4.765, 5.568, 13.794], [1.265, 6.492, 13.224], [9.959, 7.45, 17.099], [6.325, 4.238, 19.867], [5.342, 6.239, 19.878], [5.296, 8.089, 14.477], [2.772, 0.588, 18.136], [5.354, 10.211, 16.82], [10.26, 10.08, 11.59], [0.281, 9.334, 19.216], [8.822, 3.261, 13.858], [0.055, 7.248, 14.793], [2.576, 3.156, 16.226], [6.644, 7.922, 16.2], [3.317, 2.259, 14.39], [2.301, 4.651, 18.105], [3.74, 2.595, 18.068], [8.051, 2.673, 16.3]]}, "structure_after_r2SCAN": {"cell_angstrom": [10.5, 10.5, 29.0], "elements": "Si Si O O O O Si Si O Si Si Si O O Si O O O O O Si Si Si O Si Si O O Si Si O Si O O O O O Si Si O O O O O O O O O O O Si O Si O O O Si O O O Si O O O O O O O O Si Si O O O O O O O O Hf Hf O Hf Hf O O Hf O O Hf Hf O O O Hf O O O O O O O Hf O O Hf Hf Hf Hf O O Hf Hf O O O Hf Hf O O O O O O Hf O O Hf Hf O O O O Hf O O Hf O O O Hf O Hf O O Ba O O Ho O O O O Ho O Ba Ho O Ho Ho O Ho O", "tags": "0101000101110111110101010110000011101111000110111011010110100001100110101222221122222221122112121212111111122221122122211121221212122111112211111111111111111111111", "positions_angstrom": [[0.085, 1.847, 6.15], [1.044, 8.142, 9.2], [5.733, 1.923, 8.812], [2.566, 4.98, 11.463], [9.48, 2.924, 5.519], [9.494, 8.159, 6.09], [8.336, 3.964, 6.146], [4.156, 8.936, 13.272], [6.788, 7.422, 5.86], [3.083, 3.437, 11.167], [6.868, 2.103, 9.933], [1.259, 10.04, 14.252], [6.843, 3.628, 5.571], [2.223, 4.389, 13.934], [5.092, 7.396, 10.946], [0.16, 4.29, 12.227], [5.424, 5.794, 10.906], [8.488, 7.491, 13.387], [8.656, 5.58, 6.041], [6.414, 7.972, 11.638], [0.212, 9.227, 6.441], [0.182, 3.016, 11.192], [4.4, 2.756, 8.417], [2.755, 9.4, 13.939], [8.275, 7.118, 6.522], [8.828, 7.094, 9.6], [1.164, 9.078, 10.475], [4.267, 8.167, 5.078], [3.259, 9.254, 5.829], [3.869, 7.798, 8.197], [1.657, 8.867, 5.718], [5.261, 3.991, 5.832], [9.828, 1.814, 11.809], [8.07, 5.935, 10.408], [3.988, 2.943, 12.383], [4.216, 2.88, 5.207], [3.933, 7.862, 12.005], [6.504, 0.433, 12.629], [1.718, 4.81, 15.987], [3.739, 3.401, 9.705], [1.594, 2.156, 5.601], [10.28, 0.24, 5.954], [2.362, 7.375, 8.625], [4.814, 7.993, 9.492], [1.719, 2.526, 11.034], [8.092, 7.309, 8.142], [8.323, 1.626, 9.318], [5.029, 10.23, 12.752], [6.912, 3.668, 10.26], [3.715, 9.208, 7.399], [6.91, 5.02, 11.129], [8.761, 8.366, 10.72], [5.203, 6.975, 5.758], [7.092, 4.741, 12.674], [8.313, 3.641, 7.726], [7.814, 9.908, 12.476], [7.879, 8.29, 12.17], [0.012, 2.103, 7.751], [10.412, 6.944, 9.344], [4.516, 6.73, 7.197], [3.172, 1.799, 5.878], [5.078, 5.465, 5.132], [3.427, 1.845, 7.489], [1.427, 1.112, 14.165], [10.047, 3.559, 9.8], [3.462, 0.288, 5.321], [4.916, 3.97, 7.444], [4.939, 2.617, 15.761], [6.538, 1.253, 11.25], [9.313, 2.744, 8.62], [1.487, 5.171, 12.704], [0.502, 9.185, 8.059], [7.778, 9.883, 15.985], [3.496, 4.48, 21.906], [1.019, 2.725, 23.664], [3.828, 6.23, 23.718], [9.078, 2.723, 23.718], [1.02, 6.227, 23.664], [0.187, 9.402, 13.228], [6.096, 4.214, 16.474], [2.386, 9.727, 22.191], [6.268, 9.728, 23.662], [4.973, 7.976, 23.292], [-0.278, 4.472, 23.293], [3.496, 0.978, 21.907], [0.968, 7.978, 21.705], [-0.279, 7.974, 23.292], [7.419, 6.295, 20.054], [4.656, 7.859, 17.506], [-0.276, 0.973, 23.294], [7.636, 9.726, 22.191], [4.549, 4.594, 17.744], [-0.389, 2.582, 19.735], [8.748, 0.974, 21.906], [8.622, 2.656, 18.318], [6.218, 7.973, 21.705], [4.857, 2.374, 19.256], [1.019, 9.725, 23.664], [9.662, 4.426, 18.114], [6.27, 6.229, 23.665], [7.119, 1.137, 17.934], [7.252, 7.787, 18.011], [0.8, 0.895, 19.381], [2.918, 5.932, 16.007], [0.253, 5.292, 15.482], [8.603, 6.242, 18.312], [0.654, 4.464, 19.543], [2.385, 6.229, 22.191], [4.971, 0.976, 23.293], [3.828, 9.726, 23.718], [6.266, 2.725, 23.663], [3.55, 9.63, 17.894], [9.533, 9.622, 17.002], [9.079, 6.224, 23.716], [0.968, 4.476, 21.708], [6.394, 5.878, 15.58], [7.635, 2.723, 22.192], [7.636, 6.224, 22.19], [3.826, 2.73, 23.719], [7.283, 9.687, 20.121], [2.057, 2.816, 19.857], [2.053, 9.754, 20.088], [8.746, 4.472, 21.907], [7.236, 4.566, 18.064], [2.386, 2.728, 22.191], [6.218, 0.976, 21.706], [7.428, 2.639, 20.032], [4.971, 4.478, 23.294], [6.463, 1.044, 15.997], [6.216, 4.478, 21.708], [2.181, 8.062, 18.012], [0.968, 0.978, 21.706], [8.747, 7.975, 21.904], [6.065, 7.988, 19.585], [4.819, 9.783, 19.382], [2.134, 6.192, 19.973], [6.145, 0.898, 19.658], [9.883, 1.106, 17.679], [3.497, 7.978, 21.904], [9.078, 9.724, 23.718], [0.976, 8.005, 19.64], [-0.373, 6.451, 19.559], [3.35, 6.317, 18.099], [0.586, 9.44, 15.662], [6.791, 1.279, 13.958], [4.626, 5.614, 13.625], [1.104, 6.65, 13.067], [9.46, 7.559, 16.814], [5.77, 4.442, 19.657], [4.751, 6.416, 19.634], [5.028, 8.125, 14.325], [2.282, 0.76, 17.946], [4.887, 10.357, 16.501], [10.12, 10.18, 11.386], [-0.251, 9.466, 18.929], [8.882, 3.363, 13.98], [-0.193, 7.326, 14.622], [2.116, 3.212, 16.049], [6.285, 8.082, 16.06], [3.12, 2.379, 14.324], [1.783, 4.789, 17.848], [3.172, 2.8, 17.954], [7.63, 2.84, 16.174]]}, "notes_on_the_results": {"known_limit": "Where our DFT code holds a lanthanide's 4f shell in the core, it uses pslibrary's PAW files with an added f projector. That projector was set by agreement with VASP, so a repeat in VASP isn't wholly independent. "}, "run_times": ["melt and quench of 2 cells with the learned potential PET-MAD, 64 runs (163 atoms): 2,783 to 5,676 s each on 4 vCPUs (AMD EPYC, Intel Xeon).", "r²SCAN relaxation in our DFT code, 128 runs (163 atoms): 131 to 1,271 s each on 16 vCPUs (AMD EPYC, Intel Xeon).", "HSE06 single point in our DFT code, 4 runs (163 atoms): 660 to 1,453 s each on 16 vCPUs (Intel Xeon)."]}